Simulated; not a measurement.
{"formula": "SrAu5In", "space_group": "I-4m2", "property": "band gap", "method": {"name": "HSE06, without phonons or spin–orbit coupling", "program": "dft", "known_error": "In our tests HSE06 closed several narrow gaps, of up to 0.3 eV, and an optical one of 0.75 eV. A zero can also be false where the real crystal has a lower symmetry."}, "structure": {"cell": {"a": 7.281, "c": 5.483}, "sites": [["Sr", "2a", 0, 0, 0], ["Au", "2c", 0, 0.5, 0.25], ["Au", "8g", 0.3068, 0.3068, 0], ["In", "2d", 0, 0.5, 0.75]], "relaxed_in": "r²SCAN", "starting_structure": "a calculated one from the Materials Project"}, "values": {"band_gap_eV": 0.0, "band_gap_with_spin_orbit_eV": null}, "ground_state": {"method": "r²SCAN", "program": "dft", "energy_above_hull_meV_per_atom": 0, "band_gap_eV": 0.0, "band_gap_with_spin_orbit_eV": 0.0, "magnetic_order": "none"}, "notes_on_the_results": {"notes": ["HSE06 with spin–orbit coupling wasn't run, since so plain a metal would have no gap with it either."]}, "run_times": {"this_property": ["HSE06 single point with band energies (7 atoms, 5×5×5 k-mesh, bands at 7 k-points): 28 s on 16 vCPUs (AMD EPYC)."]}}